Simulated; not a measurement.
{"formula": "K2LiCuF6", "space_group": "Fm-3m", "property": "refractive index and optical absorption", "method": {"name": "r²SCAN by independent particles, moved to HSE06's gap, without excitons, local fields, phonons or spin–orbit coupling", "program": "dft", "known_error": "We have no test on magnets, and in our tests on 54 other crystals with direct gaps over 1.2 eV, it missed the refractive index measured below the gap by 3% on average."}, "notes": ["In a magnet one shift for all transitions is crude, and those within an ion's own shell, which colour many such crystals, are missing. Its magnetic order, with its orbitals, has less symmetry than the given structure, and so adds to any difference between polarisations. Domains, or warmth, would average that part out.", "The onsets share the error of HSE06's gap. In our tests on 44 magnetic insulators of 3d metals, HSE06 missed the measured gap, mostly an edge of absorption, by 0.7 eV on average, and was usually too wide.", "The remaining notes are on the crystal's structure and ground state.", "r²SCAN can choose the wrong magnetic order, or give one to a crystal that really has none."], "caution": "Some of these results are doubtful; see the notes after them.", "structure": {"cell": {"a": 7.899}, "sites": [["K", "8c", 0.25, 0.25, 0.25], ["Li", "4a", 0, 0, 0], ["Cu", "4b", 0.5, 0.5, 0.5], ["F", "24e", 0.2599, 0, 0]], "relaxed_in": "r²SCAN", "starting_structure": "a calculated one from the Materials Project"}, "values": {"refractive_index_at_long_wavelengths": 1.56, "electronic_permittivity": 2.44, "refractive_index_at_589_nm": 1.59, "abbe_number": 25, "onset_of_direct_absorption_at_1_per_μm_eV": 4.12, "onset_above_band_gap_eV": 0.16, "onset_of_direct_absorption_at_10_per_μm_eV": 4.29, "direct_absorption_at_589_nm_per_μm": 0, "efficiency_of_an_ideal_solar_cell_0.5_μm_thick_by_direct_absorption_percent": 0.0}, "ground_state": {"method": "r²SCAN", "program": "dft", "energy_above_hull_meV_per_atom": 0, "magnetic_order": "antiferromagnetic"}, "notes_on_the_results": {"notes": ["Every transition is moved up by 2.00 eV, which makes the least direct gap 4.03 eV, as in HSE06. The band gap in HSE06 is 3.96 eV, and without phonons nothing is absorbed between the two.", "The transition across r²SCAN's least direct gap is forbidden or nearly so: its Kane energy 2|p|²/m is under 0.01 eV. The first transition at that point whose mean Kane energy is 1 eV or more lies 2.65 eV higher.", "The polarisations' onsets lie close together: their spread, from where one reaches 1 per μm to where all do, is 0.05 eV.", "Up to 11 eV, the mean ε₂, smoothed by 0.1 eV, has peaks of 0.74 at 4.3 eV, 3.8 at 5.0 eV, 0.64 at 5.7 eV and 4.5 at 6.6 eV.", "The order of its spins splits polarisations that the given structure makes alike, so the spread of the onsets is unsure, and the birefringence may owe something to that order.", "The remaining notes are on the crystal's structure and ground state.", "Without a U, the gap in r²SCAN of a compound with moments on an open d shell can be several times too narrow."]}, "run_times": {"this_property": ["HSE06 single point with band energies (20 atoms, 32 k-points, bands at 2 k-points, spin-polarised): 25 s on 16 vCPUs (AMD EPYC).", "r²SCAN single point with independent-particle optics (20 atoms, 216 k-points, 138 bands, k·p interpolation between the k-points, spin-polarised): 37 s on 16 vCPUs (Intel Xeon).", "r²SCAN single point with independent-particle optics (20 atoms, 216 k-points, 1 k-point for the optics, 28 empty bands, spin-polarised): 27 s on 16 vCPUs (Intel Xeon).", "Together these used 24 vCPU-minutes."]}}